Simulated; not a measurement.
{"formula": "CuZnW2O8", "space_group": "P1", "property": "piezoelectric response", "method": {"name": "r²SCAN, from the Berry phases and stresses of strained cells, the Born charges and the vibrations at Γ, at 0 K, with those charges from Berry phases, and with the electronic permittivity in HSE06, in its magnetic order", "program": "dft", "known_error": "In our tests of r²SCAN on three crystals like wurtzite, d₃₃ was 2 to 20% from the measured one, and a soft crystal's coefficients, or those whose electrons' and atoms' parts largely cancel, can be much further off; none of those tests was on a magnet."}, "notes": ["Perturbation theory here doesn't take r²SCAN with spin, so the electronic permittivity, on which k² and g rest in part, is HSE06's. In our tests HSE06's electronic permittivity was 5% below the measured one in MnO, and 7 to 25% below PBEsol+U's in four oxides.", "The coefficients are the independent ones of one domain, in Voigt's notation, with x along a and y in the plane of a and b. e is for a held strain, and d for a free crystal. Both change sign in the inverted crystal.", "The values leave out spin–orbit coupling.", "The remaining notes are on the crystal's structure and ground state.", "r²SCAN can choose the wrong magnetic order, or give one to a crystal that really has none."], "caution": "The crystal's structure or ground state is in some doubt; see the notes after the results.", "values": {"largest_longitudinal_e_C_per_m2": 1.65, "largest_longitudinal_d_pC_per_N": 25.5, "largest_shear_d_pC_per_N": 30.3, "size_of_hydrostatic_d_pC_per_N": 14.6, "largest_longitudinal_g_mV_m_per_N": 144, "largest_thickness_coupling_k2_percent": 15.6, "largest_shear_thickness_coupling_k2_percent": 16.6, "largest_clamped_film_e31f_C_per_m2": 1.76, "largest_harvesting_figure_GPa": 18.6, "e_C_per_m2": {"e11": -0.47, "e12": -0.1, "e13": -0.45, "e14": -0.54, "e15": -0.38, "e16": -0.05, "e21": -0.14, "e22": -0.12, "e23": -0.18, "e24": -0.38, "e25": -0.38, "e26": -0.06, "e31": -0.57, "e32": -0.02, "e33": -0.32, "e34": -0.37, "e35": -0.34, "e36": -0.42}, "d_pC_per_N": {"d11": -5.1, "d12": 2.1, "d13": -6.3, "d14": -10.8, "d15": -18.6, "d16": -2.5, "d21": -2.9, "d22": 0.7, "d23": -3.9, "d24": -7.4, "d25": -15.4, "d26": -2.0, "d31": -6.7, "d32": 2.0, "d33": -4.6, "d34": -7.6, "d35": -17.7, "d36": -8.2}}, "structure": {"cell": {"a": 4.688, "b": 4.884, "c": 5.808, "alpha": 88.83, "beta": 85.09, "gamma": 88.15}, "sites": [["Cu", "1a", 0, 0, 0], ["Zn", "1a", 0.9919, 0.485, 0.6511], ["W", "1a", 0.4917, 0.5083, 0.1599], ["W", "1a", 0.5128, 0.0003, 0.5175], ["O", "1a", 0.2388, 0.149, 0.7252], ["O", "1a", 0.2492, 0.6704, 0.9769], ["O", "1a", 0.289, 0.6886, 0.4508], ["O", "1a", 0.2891, 0.2024, 0.2498], ["O", "1a", 0.7225, 0.3128, 0.4427], ["O", "1a", 0.7217, 0.8235, 0.2225], ["O", "1a", 0.7504, 0.8315, 0.6982], ["O", "1a", 0.7666, 0.3416, 0.9657]], "relaxed_in": "r²SCAN", "starting_structure": "a calculated one from the Materials Project"}, "ground_state": {"method": "r²SCAN", "program": "dft", "energy_above_hull_meV_per_atom": 8, "magnetic_order": "antiferromagnetic"}, "notes_on_the_results": {"notes": ["Elastic constants, with the atoms free and no field: C₁₁ = 211, C₁₂ = 119, C₁₃ = 95.8, C₂₂ = 293, C₂₃ = 117, C₃₃ = 183, C₄₄ = 63.7, C₅₅ = 37.8 and C₆₆ = 70.3 GPa, among others.", "The longitudinal e is largest in size along (x, y, z) = (0.61, 0.45, 0.65), at −1.65 C/m². Of that, 0.00 comes from the electrons with the atoms held, and −1.65 from the atoms' shifts.", "A plate's most nearly longitudinal thickness vibration has a coupling k² of up to 15.6%, with the plate's normal along (x, y, z) = (0.67, 0.26, 0.70). Along it, the static permittivity with the cell held is 15.2, and the stiffness against stretching is 100 GPa. A shear thickness vibration's k² is up to 16.6%, with the normal along (x, y, z) = (0.63, −0.14, 0.76). Its motion is along (x, y, z) = (0.49, 0.83, 0.29), with an e of 1.06 C/m² in size and a stiffness at zero field of 46.1 GPa. The static permittivity along that normal is 13.7.", "In a film that its substrate holds in the plane, the transverse coefficient e₃₁,f, which is the charge on its faces for a stretch in the plane, is up to 1.76 C/m² in size, with the film's normal along (x, y, z) = (0.65, 0.39, 0.65). With that normal, e₃₁,f is +1.76 C/m² for a stretch along (x, y, z) = (0.17, 0.76, −0.62), against +1.24 for one across that. Of the +1.76, −0.03 comes from the electrons with the atoms held, and +1.79 from the atoms' shifts. The harvesting figure e₃₁,f²/ε is up to 18.6 GPa, with the normal along (x, y, z) = (0.67, 0.35, 0.65), where the film's relative permittivity is 18.7.", "In size, the largest longitudinal d is 25.5 pC/N, along (x, y, z) = (0.66, 0.33, 0.68). The largest voltage coefficient g of a plate with electrodes on its faces, which is d over the free crystal's permittivity, both along its normal, is 144 mV m/N, along (x, y, z) = (0.69, 0.22, 0.69). The largest shear coefficient of any cut is 30.3 pC/N in size, with the field along (x, y, z) = (0.74, 0.64, 0.18), and the shear in a plane that contains the field. The hydrostatic coefficient, which is the polarisation that an equal pressure on all sides gives, is 14.6 pC/N in size.", "For comparison, the crystal was relaxed again and calculated wholly in PBEsol, with a U of 7 eV on Cu and 6.2 eV on W. Its volume there is 0.1% smaller. Its gap on the k-mesh is then 1.83 eV. That gives a largest longitudinal e of 1.73 C/m² and d of 27.1 pC/N. That relaxation, and any run in PBEsol with phonons or Berry phases, count in this record's times, but not in its values.", "The remaining notes are on the crystal's structure and ground state.", "Without a U, the gap in r²SCAN of a compound with moments on an open d shell can be several times too narrow."]}, "run_times": {"this_property": ["r²SCAN finite-difference Γ-point phonons with their ground state (24 atoms, 80 k-points, spin-polarised): 39 min on 16 vCPUs (AMD EPYC).", "r²SCAN single point with Berry-phase polarisation, 50 runs (24 atoms, 200 k-points, spin-polarised): 1.9 to 14 min each on 4 vCPUs, summing to 3.8 h.", "r²SCAN single point with Berry-phase polarisation, 7 runs (24 atoms, 200 k-points, spin-polarised): 5 s each on one H100 GPU, summing to 35 s.", "r²SCAN single point with Berry-phase polarisation, 29 runs (24 atoms, spin-polarised): from 40 s (200 k-points) to 2.6 min (175 k-points) on 16 vCPUs, summing to 39 min.", "HSE06 single point (24 atoms, 36 k-points, spin-polarised): 1.8 min on 16 vCPUs (AMD EPYC).", "HSE06 DFPT permittivity and Born charges with their ground state (24 atoms, 36 k-points, further k-points of its own for the field's response, spin-polarised): 12 min on 32 vCPUs (AMD EPYC).", "PBEsol+U single point, 4 runs (24 atoms, spin-polarised): from 13 s (24 k-points, light settings) to 5.1 min (150 k-points) on 4 vCPUs, summing to 6.0 min.", "PBEsol+U single point (24 atoms, 24 k-points, spin-polarised, light settings): 5 s on 16 vCPUs (AMD EPYC).", "PBEsol+U search for the lowest filling of the orbitals, 2 runs (24 atoms, 12 k-points, spin-polarised, light settings): 24 to 54 s each on 4 vCPUs (Intel Xeon).", "PBEsol+U relaxation (24 atoms, 36 k-points, spin-polarised, 6 steps): 16 s on 16 vCPUs (AMD EPYC).", "PBEsol+U single point with band energies, 2 runs (24 atoms, 150 k-points, spin-polarised): 4 s (bands at 15 k-points) and 5 s (bands at 156 k-points) on one H100 GPU.", "PBEsol+U single point with band energies (24 atoms, 150 k-points, bands at 67 k-points, spin-polarised): 34 s on 16 vCPUs (AMD EPYC).", "PBEsol+U DFPT Γ-point phonons, permittivity and Born charges with their ground state (24 atoms, 54 k-points, further k-points of its own for the field's response, spin-polarised): 4.6 min on 16 vCPUs (AMD EPYC).", "PBEsol+U single point with Berry-phase polarisation, 13 runs (24 atoms, 175 k-points, spin-polarised): 47 to 81 s each on 16 vCPUs (Intel Xeon), summing to 14 min.", "Together these used 48 vCPU-hours and 45 s of an H100."]}}